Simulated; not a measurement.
{"formula": "Ga3O3(PO4)", "space_group": "R3m", "property": "surface energy and band edges", "of": {"face": "(0 2 -2 1)", "terminations": ["half a plane of O, with 2 O at 0.78 Å beneath it as cut", "half a plane of O, with O at 0.85 Å and Ga2O2 at 1.10 Å beneath it as cut"]}, "method": {"name": "r²SCAN on a slab", "program": "dft"}, "notes": ["The cut leaves half of one plane on each side, and a face that ends in a whole plane can have very different values.", "The cut breaks 8.8 Ga–O (1.87 to 2.14 Å) and 1.3 P–O (1.52 Å) bonds per nm², for the two new faces together.", "The slab's two sides differ, so its energy and stress are their means, and any pair of numbers is in the order of the terminations.", "The slab is bare and stoichiometric. A learned potential (PET-OMat) chose its cut.", "The remaining notes are on the crystal's structure and ground state.", "The gap in r²SCAN is typically 20 to 30% too narrow, by our tests."], "caution": "Some of these results are doubtful; see the notes after them.", "values": {"mean_surface_energy_J_per_m2": null, "ionisation_energy_eV": null, "electron_affinity_eV": null}, "structure": {"cell": {"a": 7.904, "c": 6.739}, "sites": [["Ga", "9b", 0.1299, 0.8701, 0], ["P", "3a", 0, 0, 0.5894], ["O", "3a", 0, 0, 0.8238], ["O", "9b", 0.207, 0.793, 0.772], ["O", "9b", 0.2265, 0.7735, 0.1965]], "relaxed_in": "r²SCAN", "starting_structure": "a measured one from the Crystallography Open Database", "slab": {"atoms": 132, "thickness_A": 18.3, "surface_cell": {"a": 6.4, "b": 12.81, "gamma": 76.2}}}, "ground_state": {"method": "r²SCAN", "program": "dft", "energy_above_hull_meV_per_atom": 0, "magnetic_order": "none"}, "notes_on_the_results": {"notes": ["As cut, the slab has an electric field inside, from a polar cut or from charge that passes between its sides, and it wasn't relaxed. Another termination of this face needn't have one. Such a field tilts a slab's levels, and makes its energy depend on its thickness. So its figures are unreliable, and none is given as a value."], "on_the_method": {"known_error": "None applies, since it gives no value."}}, "run_times": {"this_property": ["The learned potential PET-OMat, first guess at the structure, which DFT may not use (11 atoms): 14 s on 4 vCPUs (Intel Xeon).", "The learned potential PET-OMat, screening and relaxations of candidate slabs, 5 runs (at most 128 atoms): from 1.7 min (1 face) to 7.7 min (13 faces) on 16 vCPUs, summing to 19 min.", "r²SCAN single point, 21 runs: from 24 s (55 atoms, 16 k-points, cell with vacuum) to 9.8 min (132 atoms, 45 k-points, cell with vacuum) on 16 vCPUs (AMD EPYC), summing to 50 min.", "r²SCAN single point, 9 runs: from 13 s (11 atoms, 96 k-points) to 31 s (22 atoms, 63 k-points) on 4 vCPUs, summing to 2.9 min.", "r²SCAN relaxation in a fixed cell (33 atoms, 12 k-points, cell with vacuum, 6 steps): 2.0 min on 4 vCPUs (Intel Xeon Platinum 8488C).", "r²SCAN relaxation in a fixed cell (55 atoms, 12 k-points, cell with vacuum, 6 steps): 35 s on 16 vCPUs (AMD EPYC).", "r²SCAN single point with band energies (55 atoms, 16 k-points, bands at 29 k-points, cell with vacuum): 55 s on 16 vCPUs (AMD EPYC).", "r²SCAN single point with band energies, 2 runs (11 atoms, bands at 1 k-point): 7 s (4×4×4 k-mesh) and 8 s (54 k-points) on 4 vCPUs (AMD EPYC).", "HSE06 single point with band energies (11 atoms, 54 k-points, bands at 3 k-points): 10 s on 16 vCPUs (AMD EPYC).", "HSE06 single point (33 atoms, 6 k-points, cell with vacuum): 2.8 min on 16 vCPUs (AMD EPYC).", "Together these used 20 vCPU-hours.", "These runs were for 8 cuts of its faces together."]}}